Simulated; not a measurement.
{"formula": "Y3Pt3Ga8", "space_group": "C2/m", "property": "orbital make-up of the electronic states", "method": {"name": "r²SCAN, with Löwdin's projections of the states", "program": "our DFT code", "known_error": "In our tests on 61 crystals, our DFT code and VASP agreed within 0.05 eV on a centre and 1 point on a share nine times in ten, but another choice of orbitals often changes a share by 10 to 60% of itself, and typically moves a centre by 0.1 eV, or by 0.3 for an early metal's d and 0.7 for a metal's p."}, "notes": ["Our DFT code projects the states on free atoms' orbitals, made orthogonal by Löwdin's method, and our own script averages over energy, so counts and shares are approximate.", "A shell's centre is the mean energy of the middle 80% of its filled states, over all its element's atoms, and its marks are the means around their 10% and 90% points. Its count includes its share of the bonds, so a formally empty shell has one too.", "Energies are from the Fermi level, and states are counted down to −12 eV, or −17 for Y 4d, Ga 4s and Ga 4p. A shell may have gaps between its marks, so its centre is a mean and needn't be a level. Weight in a distant band can pull a mark far out, and the centre too.", "Densities of states are of both spins, and are converged to about 5%, except beside narrow peaks and in dips. Those at the Fermi level are averaged over about 0.1 eV, so beside a steep edge they take in its tail.", "The rest of the states lies in shells that aren't named, such as most elements' outer s, or in no orbital, as between the atoms. Most metals' empty p shells aren't projected on, so their neighbours' counts and shares take in part of that weight.", "The d shell of Y is wide enough to take in part of the neighbours' states, so its weight in the filled states and at the Fermi level can be too high.", "These states are calculated without spin–orbit coupling, which would split Pt 5d."], "structure": {"cell": {"a": 15.609, "b": 4.301, "c": 9.269, "beta": 125.71}, "sites": [["Y", "2a", 0, 0, 0], ["Y", "4i", 0.2925, 0, 0.2914], ["Pt", "2c", 0, 0, 0.5], ["Pt", "4i", 0.3535, 0, 0.9939], ["Ga", "4i", 0.1415, 0, 0.4291], ["Ga", "4i", 0.1512, 0, 0.8685], ["Ga", "4i", 0.3433, 0, 0.713], ["Ga", "4i", 0.4995, 0, 0.3234]], "relaxed_in": "r²SCAN", "starting_structure": "a calculated one from the Alexandria database"}, "values": {"filled_shells": {"Y 4d": {"electrons_per_atom": 2.1, "centre_eV": -2.96, "lower_mark_eV": -7.4, "upper_mark_eV": -0.4}, "Pt 5d": {"electrons_per_atom": 8.9, "centre_eV": -3.91, "lower_mark_eV": -5.5, "upper_mark_eV": -2.3}, "Ga 4s": {"electrons_per_atom": 1.0, "centre_eV": -7.04, "lower_mark_eV": -10.1, "upper_mark_eV": -2.2}, "Ga 4p": {"electrons_per_atom": 2.2, "centre_eV": -3.76, "lower_mark_eV": -8.3, "upper_mark_eV": -0.8}}, "states_at_the_fermi_level_per_eV_per_atom": 0.3, "mean_states_per_eV_per_atom_in_ranges_from_the_fermi_level": {"−1.5 to 0 eV": 0.38, "−0.3 to 0 eV": 0.33, "0 to 0.3 eV": 0.3, "0 to 1.5 eV": 0.37}, "shares_at_the_fermi_level_percent": {"Ga 4p": 39, "Y 4d": 35, "Pt 5d": 13, "Ga 4s": 7, "the rest": 6}, "states_at_the_fermi_level_per_eV_per_atom_of_its_element": {"Y 4d": 0.49, "Pt 5d": 0.18, "Ga 4s": 0.036, "Ga 4p": 0.21}}, "ground_state": {"method": "r²SCAN", "program": "our DFT code", "energy_above_hull_meV_per_atom": 28, "magnetic_order": "none"}, "notes_on_the_results": {"notes": ["Within 1.5 eV of the Fermi level the density of states, per eV and atom and averaged over about 0.1 eV, is highest (0.54) at +1.00 eV. Within 1.5 eV of the Fermi level it is lowest (0.29) at +0.30 eV."]}, "run_times": {"this_property": ["Our DFT code, r²SCAN single point with density of states (14 atoms, 9×9×9 k-mesh, 17×17×17 k-mesh for the density of states): 4.0 min on 16 vCPUs (AMD EPYC)."]}}